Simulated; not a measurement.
{"formula": "Al2Mo3O12", "space_group": "P2_1/c", "property": "relaxed structure and ground state", "method": {"name": "r²SCAN+rVV10", "program": "dft", "in_general": "The crystal is relaxed with density functional theory in a plane-wave PAW code, using r²SCAN+rVV10, with spin. That is r²SCAN, a meta-GGA functional, with the nonlocal rVV10 term for dispersion forces. DFT starts from a learned potential's guess (PET-MAD or PET-OMat) where that lies near the starting structure, and from the starting structure too where the guess goes far. A few collinear magnetic orders are tried wherever a moment survives, and the relaxation keeps the starting symmetry unless such an order lowers it. All this is at 0 K, for perfectly ordered crystals, without zero-point energy, spin–orbit coupling or a Hubbard U."}, "structure": {"cell": {"a": 15.304, "b": 8.938, "c": 15.25, "beta": 109.42}, "sites": [["Al", "4e", 0.0439, 0.0408, 0.1739], ["Al", "4e", 0.1849, 0.0245, 0.5672], ["Al", "4e", 0.3197, 0.5339, 0.4386], ["Al", "4e", 0.4144, 0.5136, 0.8108], ["Mo", "4e", 0.0197, 0.7452, 0.0168], ["Mo", "4e", 0.1384, 0.1283, 0.777], ["Mo", "4e", 0.2111, 0.6321, 0.8602], ["Mo", "4e", 0.2472, 0.1134, 0.1076], ["Mo", "4e", 0.386, 0.6153, 0.2353], ["Mo", "4e", 0.4878, 0.2473, 0.4948], ["O", "4e", -0.0035, 0.6078, 0.5829], ["O", "4e", 0.0266, 0.6898, 0.4093], ["O", "4e", 0.0524, 0.5012, 0.2798], ["O", "4e", 0.0704, 0.1138, 0.5046], ["O", "4e", 0.0944, 0.1877, 0.2656], ["O", "4e", 0.1241, 0.6558, 0.0793], ["O", "4e", 0.1197, 0.6022, 0.7551], ["O", "4e", 0.1385, 0.0758, 0.1201], ["O", "4e", 0.1739, 0.0917, 0.6809], ["O", "4e", 0.1907, 0.5432, 0.9543], ["O", "4e", 0.2376, 0.1195, 0.8776], ["O", "4e", 0.2275, 0.6737, 0.3779], ["O", "4e", 0.2447, 0.207, 0.559], ["O", "4e", 0.2712, 0.5238, 0.5362], ["O", "4e", 0.2982, 0.5611, 0.1331], ["O", "4e", 0.3144, 0.5608, 0.851], ["O", "4e", 0.3332, 0.1061, 0.2176], ["O", "4e", 0.3659, 0.5504, 0.3363], ["O", "4e", 0.3905, 0.6874, 0.7372], ["O", "4e", 0.4131, 0.1046, 0.999], ["O", "4e", 0.4014, 0.6881, 0.4995], ["O", "4e", 0.4402, 0.1525, 0.3894], ["O", "4e", 0.4912, 0.5388, 0.2344], ["O", "4e", 0.498, 0.6263, 0.91]], "relaxed_in": "r²SCAN+rVV10", "starting_structure": "a measured one from the Crystallography Open Database", "before_relaxation": {"space_group": "P2_1/c", "cell": {"a": 15.425, "b": 9.044, "c": 15.38, "beta": 109}, "sites": [["Al", "4e", 0.05, 0.046, 0.177], ["Al", "4e", 0.179, 0.029, 0.562], ["Al", "4e", 0.313, 0.526, 0.432], ["Al", "4e", 0.42, 0.521, 0.811], ["Mo", "4e", 0.018, 0.745, 0.0154], ["Mo", "4e", 0.1318, 0.122, 0.7738], ["Mo", "4e", 0.2194, 0.626, 0.8663], ["Mo", "4e", 0.2563, 0.111, 0.113], ["Mo", "4e", 0.3805, 0.618, 0.2335], ["Mo", "4e", 0.4888, 0.247, 0.4923], ["O", "4e", 0.0095, 0.608, 0.5897], ["O", "4e", 0.0155, 0.68, 0.4064], ["O", "4e", 0.046, 0.501, 0.2805], ["O", "4e", 0.0737, 0.128, 0.5022], ["O", "4e", 0.0958, 0.19, 0.2648], ["O", "4e", 0.1197, 0.646, 0.0667], ["O", "4e", 0.1236, 0.599, 0.7616], ["O", "4e", 0.1482, 0.069, 0.1282], ["O", "4e", 0.1676, 0.083, 0.6779], ["O", "4e", 0.2013, 0.528, 0.9563], ["O", "4e", 0.2314, 0.105, 0.8707], ["O", "4e", 0.2307, 0.683, 0.3892], ["O", "4e", 0.2506, 0.208, 0.5708], ["O", "4e", 0.2727, 0.515, 0.5369], ["O", "4e", 0.2946, 0.57, 0.1326], ["O", "4e", 0.3225, 0.557, 0.8495], ["O", "4e", 0.3445, 0.098, 0.2175], ["O", "4e", 0.3562, 0.563, 0.3312], ["O", "4e", 0.397, 0.697, 0.7363], ["O", "4e", 0.4036, 0.115, 0.986], ["O", "4e", 0.4073, 0.673, 0.5047], ["O", "4e", 0.4471, 0.139, 0.3917], ["O", "4e", 0.4817, 0.52, 0.2317], ["O", "4e", 0.498, 0.642, 0.9096]]}}, "values": {"volume_Å3_per_atom": 14.47, "density_g_per_cm3": 3.6, "formation_energy_eV_per_atom": -2.471, "cohesive_energy_eV_per_atom": 5.98, "band_gap_eV": 4.25, "least_direct_gap_eV": 4.26, "magnetic_order": "none"}, "measured": ["The calculation began from the structure of COD 1530062 (Harrison et al., Journal of Solid State Chemistry, 1988)."], "notes_on_the_results": {"notes": ["Relaxed Al₂Mo₃O₁₂: space group P2_1/c, 136 atoms in the primitive cell, 14.47 Å³ per atom, 3.60 g/cm³", "Neighbours: Al1, Al2, Al3 and Al4 have 6 O at 1.85 to 1.92 Å [AlO₆ octahedron, angles 87 to 94°]. Mo1, Mo2, Mo3, Mo4, Mo5 and Mo6 have 4 O at 1.75 to 1.78 Å [MoO₄ tetrahedron]. O1, O2, O3, O4, O5, O6, O7, O8, O9, O10, O11, O12, O13, O14, O15, O16, O17, O18, O19, O20, O21, O22, O23 and O24 have 1 Mo at 1.75 to 1.78 Å and 1 Al at 1.85 to 1.92 Å (Mo–O–Al 130 to 169°). The shortest Al–Mo distance is 3.34 Å.", "Formation energy: −2.471 eV per atom, from fcc Al (space group Fm-3m), bcc Mo (space group Im-3m) and O₂ molecules.", "Magnetism: no moments survive from a start with parallel spins.", "Band gap (r²SCAN+rVV10): 4.25 eV, indirect, from Γ to the zone-boundary point k = (0.5, 0.5, −0.5). The least direct gap is 4.26 eV, at the zone-boundary point k = (0.5, 0, 0). Here k is in the reciprocal axes of the conventional cell."]}, "run_times": {"this_calculation": ["The learned potential PET-MAD, first guess at the structure, which DFT may not use (136 atoms): 55 s on 4 vCPUs (AMD EPYC).", "r²SCAN+rVV10 single point, 2 runs (136 atoms): 71 s (9 k-points, spin-polarised) and 82 s (24 k-points) on 16 vCPUs.", "r²SCAN+rVV10 relaxation (136 atoms, 9 k-points, 6 steps): 86 s on 16 vCPUs (AMD EPYC).", "r²SCAN+rVV10 single point with band energies, 2 runs (136 atoms, 9 k-points): 87 s (bands at 27 k-points) and 2.1 min (bands at 33 k-points) on 16 vCPUs.", "Together these used 2.1 vCPU-hours."]}}